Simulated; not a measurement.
{"series": "RuO2* → RuO* + O* on RuAl(100)", "what_changes": "the layer that covers the face", "about": "These values are gathered from the members' own records, and the series may have further members that aren't given here. A pair of members is compared in the methods that have both. The methods disagree on it if two put it in opposite orders, each by more than any stated margin, and it's otherwise too close to tell if one is within that margin. Signs are counted likewise. A percentage is null where the mean size is within the margin. Agreement between methods doesn't show that they're right.", "quantities": [{"quantity": "the top above the free molecule, in eV", "methods_and_checks": ["Plane-wave PAW DFT. rev-vdW-DF2 made the structures and vibrations, from starts that learned potentials proposed, and r²SCAN+rVV10, optB88-vdW and RPBE are single points on those structures. optB88-vdW is close kin to rev-vdW-DF2, so their agreement shows little. RPBE has no dispersion, so it binds large fragments too weakly, to the slab and to each other. A star marks what is adsorbed. Energies are electronic, with no zero-point energy unless they say so. PET-MAD ran with D3 dispersion. A covered cell keeps its whole layer, and no barrier to getting through that is counted. Against 15 barriers of small molecules on Ru, Rh, Ir and NiAl, derived from measurements (three are those of functionals that match molecular beams, one of them RPBE), the mean absolute error was 0.41 eV (46% of the mean size) in rev-vdW-DF2, 0.50 (55%) in r²SCAN+rVV10, 0.35 (39%) in optB88-vdW and 0.16 (18%) in RPBE. On average rev-vdW-DF2 put the 7 from the gas 0.56 eV (77%) too low, the 5 splittings on the surface 0.29 eV (31%) too low and the 3 recombinations 0.28 eV (22%) too high. In rev-vdW-DF2, 29 differences between them of over 0.2 eV (0.87 on average) were 58% off, and 86% had the right sign. So rev-vdW-DF2 missed our pass mark (0.2 eV and 25%, with differences under 50% off and 85% right in sign). RPBE met it. Trends between faces are barely tested. No measured case had a halogen, a precursor or a large ligand, or was on Mo or a silicide. That check is of clean faces. Among spectators only two values were checked, water's binding among O on Ru and CO's barrier to burning among O on Rh (with 0.44 of a layer, against the measured 0.5), and the mean absolute error was 0.18 eV (20% of the mean size) in rev-vdW-DF2, 0.33 (37%) in r²SCAN+rVV10, 0.18 (21%) in optB88-vdW and 0.27 (30%) in RPBE. These are too few for a pass."], "members": [{"member": "none", "note": "On the lowest proposed path DFT couldn't converge this step's saddle, so the barrier is only an estimate, which may be too high or too low.", "rev-vdW-DF2": -5.77, "r²SCAN+rVV10": -5.9, "optB88-vdW": -5.97, "RPBE": -4.69}, {"member": "O*, 22 in the cell, or 20.5 a nm²", "note": "On the lowest proposed path DFT found no saddle, and its products relaxed straight back to the reactants. The path may rise further, so the barrier is a lower bound for it. Its own record lists doubts. ", "r²SCAN+rVV10": -0.42, "optB88-vdW": 0.21, "RPBE": 1.76}]}]}